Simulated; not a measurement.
{"series": "on α-cristobalite SiO₂(101) with 4.9 single silanols per nm²: a precursor of Si binds at O–H and loses Cl as HCl, helped by one NMe₃ from the gas, which leaves bound to the hydrogen halide", "what_changes": "the rest of the precursor", "about": "These values are gathered from the members' own records, and the series may have further members that aren't given here. A pair of members is compared in the methods that have both. The methods disagree on it if two put it in opposite orders, each by more than any stated margin, and it's otherwise too close to tell if one is within that margin. Signs are counted likewise. A percentage is null where the mean size is within the margin. Agreement between methods doesn't show that they're right.", "quantities": [{"quantity": "the barrier from the lowest earlier minimum on the surface to the saddle, in eV"}, {"quantity": "the saddle's energy from the gas, in eV"}, {"quantity": "the adsorption energy, in eV", "methods_and_checks": ["Plane-wave PAW DFT on slabs in VASP 6.6.1, with no zero-point terms. A learned potential proposed the structures, r²SCAN+rVV10 converged them, and any other method is a single point on those. This sort of step missed our check against measurements. Against 4 measured apparent activation energies, of silanes with silica's OH and of water with Al–CH₃, with zero-point terms added, r²SCAN+rVV10 was off by 0.27 eV on average (31% of their mean size), and too low in 2. On the same structures the error was 0.26 eV (30%) in HSE06-D3(BJ), 0.28 eV (33%) in rev-vdW-DF2, 0.48 eV (56%) in RPBE. Of 5 differences over 0.3 eV between those cases, r²SCAN+rVV10 had the right sign in 3, and was off by 0.45 eV (55%) on average. One reference was measured in supercritical CO₂, and one is our slope through two measured rates. No barrier of a metal precursor, or on a nitride, was checked. As a rough test of energies, one molecule's ligand exchanges in r²SCAN+rVV10 released this share of a whole cycle's measured heat, which includes the film's condensation: 72% for Al₂O₃. These checks, and any counts of repeated searches, are from calculations in our DFT code, another code. On our DFT code's structures for 81 cases, VASP's barriers and energies differed from that code's by a mean 0.016 eV in r²SCAN+rVV10 (1.4% of their mean size), by 0.009 eV or less in HSE06-D3(BJ) and RPBE (under 1%), and by 0.031 eV in rev-vdW-DF2 (3%). In the 38 quickest of 64 cases that were repeated whole, r²SCAN+rVV10's values differed by a median 0.013 eV (1%). But three of those searches ended with another path or site, and had values up to fourfold, or 1.5 eV, apart. RPBE has no dispersion term, so can put a state that dispersion binds, as it does a large adsorbed molecule, far too high. The methods' agreement is therefore also counted without it. A value “on a cluster” is a hybrid's on the slab, corrected to the named method on a cluster that is cut from it, and so isn't independent of that hybrid's."], "members": [{"member": "SiCl₄", "note": "Its own record lists a doubt.", "r²SCAN+rVV10": -1.34, "CCSD(T) on a cluster": -1.39, "HSE06-D3(BJ)": -1.42, "rev-vdW-DF2": -1.31, "RPBE": -0.06, "ωB97M-V on a cluster": -1.4}, {"member": "SiMeCl₃", "note": "Its own record lists a doubt.", "r²SCAN+rVV10": -1.4, "HSE06-D3(BJ)": -1.48, "rev-vdW-DF2": -1.36, "RPBE": -0.15, "ωB97M-V on a cluster": -1.39}, {"member": "Si₂Cl₆", "note": "Its own record lists a doubt. Its barrier is out of a deeper well, in which a bond has already changed.", "r²SCAN+rVV10": -1.52, "HSE06-D3(BJ)": -1.6, "rev-vdW-DF2": -1.44, "RPBE": 0.25, "ωB97M-V on a cluster": -1.52}], "agreement": {"margin": 0.03, "all methods but CCSD(T) on a cluster and RPBE and ωB97M-V on a cluster": {"on_each_member's_sign": {"agree": 3, "disagree": 0}, "on_each_pair's_order": {"agree": 3, "disagree": 0}}, "all methods": {"on_each_member's_sign": {"agree": 2, "disagree": 1}, "on_each_pair's_order": {"agree": 0, "disagree": 2, "too_close_to_tell": 1}}, "HSE06-D3(BJ) against r²SCAN+rVV10": {"on_each_member's_sign": {"agree": 3, "disagree": 0}, "on_each_pair's_order": {"agree": 3, "disagree": 0}, "mean_difference": -0.08, "mean_absolute_difference_as_percent_of_the_mean_size": 5.6, "mean_absolute_difference_in_changes_between_members_as_percent_of_their_mean_size": 0.0}, "rev-vdW-DF2 against r²SCAN+rVV10": {"on_each_member's_sign": {"agree": 3, "disagree": 0}, "on_each_pair's_order": {"agree": 3, "disagree": 0}, "mean_difference": 0.05, "mean_absolute_difference_as_percent_of_the_mean_size": 3.5, "mean_absolute_difference_in_changes_between_members_as_percent_of_their_mean_size": 27.8}, "RPBE against r²SCAN+rVV10": {"on_each_member's_sign": {"agree": 2, "disagree": 1}, "on_each_pair's_order": {"agree": 1, "disagree": 2}, "mean_difference": 1.43, "mean_absolute_difference_as_percent_of_the_mean_size": 100.9, "mean_absolute_difference_in_changes_between_members_as_percent_of_their_mean_size": 288.9}, "ωB97M-V on a cluster against r²SCAN+rVV10": {"on_each_member's_sign": {"agree": 3, "disagree": 0}, "on_each_pair's_order": {"agree": 2, "disagree": 0, "too_close_to_tell": 1}, "mean_difference": -0.0167, "mean_absolute_difference_as_percent_of_the_mean_size": 1.6, "mean_absolute_difference_in_changes_between_members_as_percent_of_their_mean_size": 38.9}}}, {"quantity": "the reaction energy, in eV", "methods_and_checks": ["Plane-wave PAW DFT on slabs in VASP 6.6.1, with no zero-point terms. A learned potential proposed the structures, r²SCAN+rVV10 converged them, and any other method is a single point on those. This sort of step missed our check against measurements. Against 4 measured apparent activation energies, of silanes with silica's OH and of water with Al–CH₃, with zero-point terms added, r²SCAN+rVV10 was off by 0.27 eV on average (31% of their mean size), and too low in 2. On the same structures the error was 0.26 eV (30%) in HSE06-D3(BJ), 0.28 eV (33%) in rev-vdW-DF2, 0.48 eV (56%) in RPBE. Of 5 differences over 0.3 eV between those cases, r²SCAN+rVV10 had the right sign in 3, and was off by 0.45 eV (55%) on average. One reference was measured in supercritical CO₂, and one is our slope through two measured rates. No barrier of a metal precursor, or on a nitride, was checked. As a rough test of energies, one molecule's ligand exchanges in r²SCAN+rVV10 released this share of a whole cycle's measured heat, which includes the film's condensation: 72% for Al₂O₃. These checks, and any counts of repeated searches, are from calculations in our DFT code, another code. On our DFT code's structures for 81 cases, VASP's barriers and energies differed from that code's by a mean 0.016 eV in r²SCAN+rVV10 (1.4% of their mean size), by 0.009 eV or less in HSE06-D3(BJ) and RPBE (under 1%), and by 0.031 eV in rev-vdW-DF2 (3%). In the 38 quickest of 64 cases that were repeated whole, r²SCAN+rVV10's values differed by a median 0.013 eV (1%). But three of those searches ended with another path or site, and had values up to fourfold, or 1.5 eV, apart. RPBE has no dispersion term, so can put a state that dispersion binds, as it does a large adsorbed molecule, far too high. The methods' agreement is therefore also counted without it. A value “on a cluster” is a hybrid's on the slab, corrected to the named method on a cluster that is cut from it, and so isn't independent of that hybrid's."], "members": [{"member": "SiCl₄", "note": "Its own record lists a doubt.", "r²SCAN+rVV10": -1.32, "HSE06-D3(BJ)": -1.34, "rev-vdW-DF2": -1.19, "RPBE": -0.54}, {"member": "SiMeCl₃", "note": "Its own record lists a doubt.", "r²SCAN+rVV10": -1.31, "HSE06-D3(BJ)": -1.36, "rev-vdW-DF2": -1.19, "RPBE": -0.56}, {"member": "Si₂Cl₆", "note": "Its own record lists a doubt. In RPBE another of its products lies lower. Its barrier is out of a deeper well, in which a bond has already changed.", "r²SCAN+rVV10": -1.46, "HSE06-D3(BJ)": -1.52, "rev-vdW-DF2": -1.3, "RPBE": -0.29}], "agreement": {"margin": 0.03, "all methods but RPBE": {"on_each_member's_sign": {"agree": 3, "disagree": 0}, "on_each_pair's_order": {"agree": 2, "disagree": 0, "too_close_to_tell": 1}}, "all methods": {"on_each_member's_sign": {"agree": 3, "disagree": 0}, "on_each_pair's_order": {"agree": 0, "disagree": 2, "too_close_to_tell": 1}}, "HSE06-D3(BJ) against r²SCAN+rVV10": {"on_each_member's_sign": {"agree": 3, "disagree": 0}, "on_each_pair's_order": {"agree": 2, "disagree": 0, "too_close_to_tell": 1}, "mean_difference": -0.0433, "mean_absolute_difference_as_percent_of_the_mean_size": 3.2, "mean_absolute_difference_in_changes_between_members_as_percent_of_their_mean_size": 26.7}, "rev-vdW-DF2 against r²SCAN+rVV10": {"on_each_member's_sign": {"agree": 3, "disagree": 0}, "on_each_pair's_order": {"agree": 2, "disagree": 0, "too_close_to_tell": 1}, "mean_difference": 0.137, "mean_absolute_difference_as_percent_of_the_mean_size": 10.0, "mean_absolute_difference_in_changes_between_members_as_percent_of_their_mean_size": 26.7}, "RPBE against r²SCAN+rVV10": {"on_each_member's_sign": {"agree": 3, "disagree": 0}, "on_each_pair's_order": {"agree": 0, "disagree": 2, "too_close_to_tell": 1}, "mean_difference": 0.9, "mean_absolute_difference_as_percent_of_the_mean_size": 66.0, "mean_absolute_difference_in_changes_between_members_as_percent_of_their_mean_size": 280.0}}}]}